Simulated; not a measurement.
{"formula": "C4H4N8", "space_group": "P2_1/c", "property": "Bader charges", "method": {"name": "r²SCAN+rVV10, with Bader's analysis of the density", "program": "our DFT code", "known_error": "In our tests on over 100 crystals, our DFT code's and VASP's mean charges of an element differed by 0.01 e in the median, and by about 0.3 e at most, in perchlorates, where our DFT code's match a calculation with all the electrons."}, "notes": ["Sites are numbered by element in the order of the structure's list, and are given only where an element's atoms differ by 0.05 e or more.", "A Bader charge is not an oxidation state: in a salt it's usually smaller, and in an alloy it also counts how the atoms share the space.", "Our own script averages the atoms' charges, and gives any maximum of the density on a bond between two like atoms of a non-metal or metalloid to those atoms.", "The remaining notes are on the crystal's structure and ground state.", "In a crystal of molecules, the gap in r²SCAN+rVV10 was typically 35 to 45% narrower than by G₀W₀ in our tests."], "caution": "The crystal's structure or ground state is in some doubt; see the notes after the results.", "structure": {"cell": {"a": 7.41, "b": 5.226, "c": 9.199, "beta": 116.48}, "sites": [["C", "4e", 0.1577, 0.2266, 0.1544], ["C", "4e", 0.2799, 0.2159, 0.0791], ["H", "4e", 0.0756, 0.0767, 0.1796], ["H", "4e", 0.3274, 0.0635, 0.0255], ["N", "4e", 0.1492, 0.0257, 0.6998], ["N", "4e", 0.2589, 0.6187, 0.1571], ["N", "4e", 0.3391, 0.0366, 0.5827], ["N", "4e", 0.4622, 0.5794, 0.0291]], "relaxed_in": "r²SCAN+rVV10", "starting_structure": "a measured one from the Crystallography Open Database"}, "values": {"mean_charges_e": {"C": 0.41, "H": 0.17, "N": -0.29}, "charges_of_unlike_sites_e": {"C1": 0.46, "C2": 0.36, "N1": -0.6, "N2": -0.08, "N3": -0.49, "N4": 0.0}, "mean_basin_volumes_Å3": {"C": 9.9, "H": 5.5, "N": 12.2}}, "ground_state": {"method": "r²SCAN+rVV10", "program": "our DFT code", "energy_above_hull_meV_per_atom": 511, "magnetic_order": "none"}, "notes_on_the_results": {"notes": ["The remaining notes are on the crystal's structure and ground state.", "Another structure of this formula, a measured one (COD 7205564) in space group P2_1/c too, made of separate C₄H₄N₈ molecules whose atoms are bonded differently, lies 60 meV per atom below the crystal."]}, "run_times": {"this_property": ["Our DFT code, r²SCAN+rVV10 single point with Bader charges (32 atoms, 120 k-points): 12 s on 16 vCPUs (AMD EPYC)."]}}